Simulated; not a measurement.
{"formula": "Ti2NbP", "space_group": "Pnma", "property": "electric field gradients and quadrupole couplings", "method": {"name": "r²SCAN", "program": "dft", "known_error": "In our tests on 74 crystals, 83 quadrupole couplings of various elements lay typically 10% from the measured ones, and within 25% four times in five, though small ones can be far off."}, "notes": ["The gradients are for atoms at rest. Vzz is the tensor's principal value of largest size. A coupling is the size of eQVzz/h, for the isotope's tabulated quadrupole moment Q (Stone, IAEA, INDC(NDS)-0833, 2021)."], "caution": "Some of these results are doubtful; see the notes after them.", "values": {"sites": {"Ti": {"Vzz_1e21_V_per_m2": -0.57, "asymmetry": 0.85, "isotope": "49Ti", "quadrupole_coupling_size_MHz": 3.4, "highest_NQR_line_MHz": 0.671}, "Nb": {"Vzz_1e21_V_per_m2": -2.64, "asymmetry": 0.27, "Vzz_axis": "towards a neighbouring P", "isotope": "93Nb", "quadrupole_coupling_size_MHz": 20.4, "highest_NQR_line_MHz": 3.38}, "P": {"Vzz_1e21_V_per_m2": 1.64, "asymmetry": 0.26}}}, "structure": {"cell": {"a": 6.372, "b": 7.698, "c": 5.099}, "sites": [["Ti", "8d", 0.1908, 0.0428, 0.1309], ["Nb", "4c", 0.0228, 0.25, 0.6119], ["P", "4c", 0.3947, 0.25, 0.4048]], "relaxed_in": "r²SCAN", "starting_structure": "a calculated one from the Alexandria database"}, "ground_state": {"method": "r²SCAN", "program": "dft", "energy_above_hull_meV_per_atom": 16, "magnetic_order": "none"}, "notes_on_the_results": {"notes": ["By Löwdin's projections, Nb's d orbitals hold 4.48 electrons, and dxy + dx²−y² − (dxz + dyz)/2 − dz² is −0.06, with z along the axis of Vzz. These counts move charge from anions to cations, so they compare only between sites with like neighbours, and to about 0.03 electron. A positive imbalance makes Vzz more positive, but uneven p orbitals, which aren't counted, often outweigh it.", "At Ti and P, a coarser mesh of k-points may change the gradient by up to a quarter, or by 0.04 × 10²¹ V/m² where it is small.", "Where the asymmetry is near 1, Vzz's sign and axis say little.", "The remaining notes are on the crystal's structure and ground state.", "The crystal lies 16 meV per atom above another structure of this formula, one built by analogy with a form of HfTi₂P, in space group Cmcm."]}, "run_times": {"this_property": ["r²SCAN single point with electric field gradients, 2 runs (16 atoms): 10 s (360 k-points) and 18 s (756 k-points) on 16 vCPUs (AMD EPYC).", "r²SCAN single point (16 atoms, 360 k-points): 25 s on 16 vCPUs (AMD EPYC).", "Together these used 14 vCPU-minutes."]}}